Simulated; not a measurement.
{"formula": "MgV4O8", "space_group": "Pm", "property": "electric field gradients and quadrupole couplings", "method": {"name": "r²SCAN+U (U = 1 eV on V)", "program": "dft", "known_error": "In our tests on 74 crystals, none a known magnet or with a U, 83 quadrupole couplings lay typically 10% from the measured ones, but small ones can be far off, and in four salts with nearly degenerate d orbitals Fe's Mössbauer splittings were mostly 1.6 to 3 times too large."}, "notes": ["The gradients are for atoms at rest. Vzz is the tensor's principal value of largest size. A coupling is the size of eQVzz/h, for the isotope's tabulated quadrupole moment Q (Stone, IAEA, INDC(NDS)-0833, 2021). A site's number counts its element's sites in the structure's order.", "The gradients are those of the magnetic state, whose order, uneven filling of the orbitals or slight distortion can give a site a gradient or an asymmetry that the structure's symmetry forbids. Where it makes a site's atoms differ, the largest is given. An NQR line leaves out the hyperfine field of that order, which would split it.", "The remaining notes are on the crystal's structure and ground state.", "In our tests on oxides, the gap in r²SCAN with a U missed measured ones by 0.5 eV on average, and was about as often too wide as too narrow.", "r²SCAN+U can choose the wrong magnetic order, or give one to a crystal that really has none."], "caution": "The crystal's structure or ground state is in some doubt; see the notes after the results.", "structure": {"cell": {"a": 5.079, "b": 3.005, "c": 9.021, "beta": 89.36}, "sites": [["Mg", "1a", 0, 0, 0], ["V", "1a", 0.0001, 0, 0.3075], ["V", "1a", 0.6039, 0, 0.7773], ["V", "1b", 0.1146, 0.5, 0.5756], ["V", "1b", 0.5065, 0.5, 0.08], ["O", "1a", 0.2525, 0, 0.4465], ["O", "1a", 0.3714, 0, 0.9533], ["O", "1a", 0.71, 0, 0.1727], ["O", "1a", 0.9385, 0, 0.6717], ["O", "1b", 0.1506, 0.5, 0.1717], ["O", "1b", 0.4157, 0.5, 0.6862], ["O", "1b", 0.7829, 0.5, 0.9134], ["O", "1b", 0.8606, 0.5, 0.4178]], "relaxed_in": "r²SCAN+U (U = 1 eV on V)", "starting_structure": "a calculated one from the Materials Project"}, "values": {"sites": {"Mg": {"Vzz_1e21_V_per_m2": -2.13, "asymmetry": 0.54, "isotope": "25Mg", "quadrupole_coupling_size_MHz": 10.3, "highest_NQR_line_MHz": 2.93}, "V1": {"Vzz_1e21_V_per_m2": 1.69, "asymmetry": 0.01, "Vzz_axis": "at 28° to its shortest bond (to O)", "isotope": "51V", "quadrupole_coupling_size_MHz": 2.13, "highest_NQR_line_MHz": 0.456}, "V2": {"Vzz_1e21_V_per_m2": -5.77, "asymmetry": 0.76, "Vzz_axis": "along b", "isotope": "51V", "quadrupole_coupling_size_MHz": 7.25, "highest_NQR_line_MHz": 1.46}, "V3": {"Vzz_1e21_V_per_m2": 3.38, "asymmetry": 0.27, "Vzz_axis": "towards a neighbouring O", "isotope": "51V", "quadrupole_coupling_size_MHz": 4.26, "highest_NQR_line_MHz": 0.905}, "V4": {"Vzz_1e21_V_per_m2": -7.64, "asymmetry": 0.36, "Vzz_axis": "along b", "isotope": "51V", "quadrupole_coupling_size_MHz": 9.61, "highest_NQR_line_MHz": 2.03}, "O1": {"Vzz_1e21_V_per_m2": -1.74, "asymmetry": 0.72, "isotope": "17O", "quadrupole_coupling_size_MHz": 1.08, "highest_NQR_line_MHz": 0.298}, "O2": {"Vzz_1e21_V_per_m2": 0.79, "asymmetry": 0.14, "isotope": "17O", "quadrupole_coupling_size_MHz": 0.486, "highest_NQR_line_MHz": 0.145}, "O3": {"Vzz_1e21_V_per_m2": 1.03, "asymmetry": 0.77, "isotope": "17O", "quadrupole_coupling_size_MHz": 0.635, "highest_NQR_line_MHz": 0.174}, "O4": {"Vzz_1e21_V_per_m2": -1.95, "asymmetry": 0.29, "isotope": "17O", "quadrupole_coupling_size_MHz": 1.21, "highest_NQR_line_MHz": 0.356}, "O5": {"Vzz_1e21_V_per_m2": -2.11, "asymmetry": 0.54, "isotope": "17O", "quadrupole_coupling_size_MHz": 1.31, "highest_NQR_line_MHz": 0.372}, "O6": {"Vzz_1e21_V_per_m2": -1.69, "asymmetry": 0.51, "isotope": "17O", "quadrupole_coupling_size_MHz": 1.05, "highest_NQR_line_MHz": 0.3}, "O7": {"Vzz_1e21_V_per_m2": 1.38, "asymmetry": 0.76, "isotope": "17O", "quadrupole_coupling_size_MHz": 0.854, "highest_NQR_line_MHz": 0.235}, "O8": {"Vzz_1e21_V_per_m2": -2.08, "asymmetry": 0.38, "isotope": "17O", "quadrupole_coupling_size_MHz": 1.29, "highest_NQR_line_MHz": 0.377}}}, "ground_state": {"method": "r²SCAN+U", "program": "dft", "energy_above_hull_meV_per_atom": 81, "magnetic_order": "ferromagnetic"}, "notes_on_the_results": {"notes": ["By Löwdin's projections, V2's d orbitals hold 3.25 electrons, and dxy + dx²−y² − (dxz + dyz)/2 − dz² is −0.45, with z along the axis of Vzz; V3's d orbitals hold 3.17 electrons, and dxy + dx²−y² − (dxz + dyz)/2 − dz² is +0.48, with z along the axis of Vzz; V4's d orbitals hold 3.27 electrons, and dxy + dx²−y² − (dxz + dyz)/2 − dz² is −0.44, with z along the axis of Vzz. These counts move charge from anions to cations, so they compare only between sites with like neighbours, and to about 0.03 electron. A positive imbalance makes Vzz more positive, but uneven p orbitals, which aren't counted, often outweigh it.", "The remaining notes are on the crystal's structure and ground state.", "Another structure of this formula, one from the Materials Project in space group C2/m, lies 14 meV per atom below the crystal.", "The electrons with a U may settle in several states, and this is the lowest that a search found in this cell."]}, "run_times": {"this_property": ["r²SCAN+U single point with electric field gradients (13 atoms, 256 k-points, spin-polarised): 48 s on 16 vCPUs (AMD EPYC).", "r²SCAN+U single point (13 atoms, 256 k-points, spin-polarised): 50 s on 16 vCPUs (AMD EPYC).", "Together these used 26 vCPU-minutes."]}}